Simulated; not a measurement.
{"formula": "Sc4Cu3Al", "space_group": "P4/mmm", "property": "optical response and colour of a metal", "method": {"name": "r²SCAN", "program": "dft", "known_error": "In our tests on 21 metals, its reflectance near 633 nm missed the measured one by 4 percentage points in the median, but by 19 to 28 in copper, TiN and AuAl₂, and in an earlier test by 38 in VN."}, "notes": ["The spectrum is that of independent particles, without local fields or spin–orbit coupling. The free electrons' damping isn't calculated, but taken as 0.1 eV. The transitions between bands are smeared by 0.1 eV, and their lifetimes, which would smooth peaks and dips, are left out.", "A reflectance is a flat surface's at normal incidence, and the colour is that of its mirror reflection in daylight. They and ε are means over polarisations. The film is free-standing and has that mean ε, and the sunlight is AM1.5G. The sphere is far smaller than the wavelength, and a value for a range is a mean over photon energy.", "r²SCAN puts the filled d bands of Cu too high, so any transitions from them begin too low, in a true metal by some tenths of an eV.", "The lowest plasmon is taken as the first energy at which ε₁ rises through zero with an ε₂ under 2, or under 5 if that zero is sharp. The strongest peak of energy loss can lie far higher. Over 8 eV ε₁ often grazes zero, so the plasmon can be many eV wide, and another zero could have counted. Its energy hasn't been tested against measurement."], "structure": {"cell": {"a": 4.62, "c": 6.627}, "sites": [["Sc", "4i", 0, 0.5, 0.2397], ["Cu", "1a", 0, 0, 0], ["Cu", "1b", 0, 0, 0.5], ["Cu", "1c", 0.5, 0.5, 0], ["Al", "1d", 0.5, 0.5, 0.5]], "relaxed_in": "r²SCAN", "starting_structure": "a calculated one from the Alexandria database"}, "values": {"unscreened_plasma_energy_of_free_electrons_eV": 4.12, "least_unscreened_plasma_energy_over_polarisations_eV": 3.71, "polarisation_of_plasmon_and_onset": "across c", "lowest_plasmon_eV": 13.28, "interband_onset_eV": null, "reflectance_percent": {"450 nm": 40, "550 nm": 41, "633 nm": 45, "650 nm": 45}, "permittivity_at_633_nm": {"ε1": -0.17, "ε2": 11}, "interband_ε2": {"0.5 eV": 71, "0.75 eV": 24, "1 eV": 13, "1.25 eV": 12, "1.5 eV": 12, "2 eV": 11, "3 eV": 9.6, "5 eV": 9.5}, "plasmonic_quality_−ε1/ε2_at_633_nm": 0.01, "colour_CIELAB": {"L*": 71, "a*": 2, "b*": 3, "C*": 4}, "sunlight_absorbed_by_an_opaque_piece_percent": 46, "daylight_through_a_10_nm_film_percent": 39, "width_of_hyperbolic_range_eV": 0.0, "absorption_of_a_small_sphere_in_water_um2_per_um3": {"400 to 700 nm": 21, "700 to 1350 nm": 9.9}, "mean_interband_ε2_from_800_to_2500_nm": 21}, "ground_state": {"method": "r²SCAN", "program": "dft", "energy_above_hull_meV_per_atom": 23, "magnetic_order": "none"}, "notes_on_the_results": {"notes": ["The free electrons' plasma energy is 4.12 eV (4.3 across c and 3.7 along c). The plasmon is given for light polarised across c, where the crystal conducts best. That polarisation's ε₁ first rises through zero at 2.13 eV, but with an ε₂ of 11 that is too damped to count as a plasmon. The lowest zero that is sharp, or has little loss, is the plasmon at 13.28 eV.", "Up to 8 eV, the mean ε₂ of the transitions between bands has a local peak of 9.9 at 5.2 eV. For light polarised across c, the ε₂ of the transitions between bands is already over 1 at 0.3 eV, the lowest energy that is looked at, so no onset is given. A clear window, in which it stays under 1 just above the plasmon, is looked for only where the plasmon lies under 5 eV.", "At 633 nm, by axis, ε is −0.43 + 11i across c and 0.33 + 12i along c.", "The absorption of a small sphere of it in water has no strong, clear peak between 0.5 and 5 eV, but rises to 47 μm² per μm³ by 5 eV. The sphere's plasmon needs ε₁ near −3.5 and a small ε₂.", "From 1.91 eV to 2.13 eV, ε₁ is negative for one polarisation and positive for another, and that is the widest of several such stretches. But to count as hyperbolic it has to be larger in size than ε₂ in both, and no such range is 0.05 eV wide. Within that stretch it comes nearest at 1.99 eV, where ε is −0.39 + 11i across c and 0.39 + 12i along c."]}, "run_times": {"this_property": ["r²SCAN single point with independent-particle optics (8 atoms, 400 k-points, 100-point k-mesh for the optics, 115 bands, k·p interpolation between the k-points): 60 s on 4 vCPUs (AMD EPYC)."]}}